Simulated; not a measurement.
{"formula": "TlZnInBr4", "space_group": "P2_1/m", "property": "relaxed structure and formation energy", "method": {"name": "r²SCAN+rVV10", "program": "our DFT code"}, "notes": ["A learned potential took the relaxation's first steps, and DFT finished it. No distortion of lower symmetry was looked for, except any that an order of spins or orbitals brings, so the crystal may be unstable against one.", "The values with spin–orbit coupling rest on a further run, with no atom moved. All the others leave it out. In our tests on six compounds, our DFT code and VASP differed by 0.01 eV per atom on average in the coupling's effect on the formation energy.", "The hull is built from a list of measured and predicted phases of these elements, in the same method. Most of those were relaxed by a learned potential and then loosely by DFT, which in a few left the potential's cell as it was.", "Without spin–orbit coupling, which lowers free atoms of Tl, Pb, Bi and Po, the cohesive energy is too high.", "A label such as Br1 counts that element's sites, in the structure's order.", "Our list of phases has no other structure of this formula, so none was compared.", "Without spin–orbit coupling, the gap in r²SCAN+rVV10 of a halide of Tl or Pb is typically about 10% too narrow.", "With spin–orbit coupling a gap in r²SCAN+rVV10 is usually too narrow, so it needn't be nearer the real one than the gap without."], "structure": {"cell": {"a": 6.914, "b": 7.256, "c": 9.336, "beta": 109.62}, "sites": [["Tl", "2e", 0.1979, 0.25, 0.0363], ["Zn", "2e", 0.7965, 0.25, 0.2167], ["In", "2e", 0.2833, 0.25, 0.5795], ["Br", "2e", 0.5691, 0.25, 0.3598], ["Br", "2e", 0.6283, 0.25, 0.9458], ["Br", "4f", -0.0295, 0.0075, 0.7121]], "relaxed_in": "r²SCAN+rVV10", "before_relaxation": {"source": "a calculated one from the Alexandria database", "space_group": "P2_1/m", "cell": {"a": 7.457, "b": 7.536, "c": 9.223, "beta": 108.4}, "sites": [["Tl", "2e", 0.2232, 0.25, 0.0515], ["Zn", "2e", 0.7788, 0.25, 0.2078], ["In", "2e", 0.2596, 0.25, 0.5672], ["Br", "2e", 0.5784, 0.25, 0.3698], ["Br", "2e", 0.6056, 0.25, 0.9366], ["Br", "4f", 0.0015, 0.0017, 0.7277]]}}, "values": {"formation_energy_eV_per_atom": -0.923, "energy_above_hull_meV_per_atom": 4, "cohesive_energy_eV_per_atom": 2.72, "band_gap_eV": 3.16, "gap_is_direct": false, "least_direct_gap_eV": 3.27, "density_g_per_cm3": 5.3, "volume_Å3_per_atom": 31.51, "magnetic_order": "none", "formation_energy_with_spin_orbit_eV_per_atom": -0.893, "band_gap_with_spin_orbit_eV": 2.92, "least_direct_gap_with_spin_orbit_eV": 3.01, "dimensions_of_bonding": 3, "is_polar": false, "nearest_neighbours_Å": {"Zn–Br": 2.38, "Tl–Br": 3.24, "In–Br": 3.28}, "neighbours": {"Tl": "9 Br at 3.24 to 3.81 Å and 1 Zn at 3.70 Å", "Zn": "4 Br (1 at 2.38, 1 at 2.40 and 2 at 2.41 Å) [ZnBr₄ tetrahedron, angles 102 to 114°]", "In": "8 Br at 3.28 to 3.76 Å", "Br1": "1 Zn at 2.38 Å, 1 Tl at 3.24 Å and 3 In (1 at 3.29 and 2 at 3.76 Å)", "Br2": "1 Zn at 2.40 Å, 4 Tl (1 at 3.36, 1 at 3.74 and 2 at 3.81 Å) and 1 In at 3.45 Å", "Br3": "1 Zn at 2.41 Å, 2 In at 3.28 and 3.33 Å and 2 Tl at 3.40 and 3.49 Å"}, "shortest_distances_of_other_pairs_Å": {"Zn–In": 3.89}, "lowest_mixture_of_other_formulas": [{"formula": "Tl2ZnBr4", "space_group": "P2_1/m", "share_of_atoms": 0.5, "formation_energy_eV_per_atom": -0.998, "structure_is_by_analogy": true}, {"formula": "InBr", "space_group": "Cmcm", "share_of_atoms": 0.286, "formation_energy_eV_per_atom": -0.741, "structure_is_from": "the Materials Project"}, {"formula": "ZnBr2", "space_group": "I4_1/acd", "share_of_atoms": 0.214, "formation_energy_eV_per_atom": -1.011, "structure_is_from": "the Materials Project"}], "energy_above_that_mixture_meV_per_atom": 4}, "notes_on_the_results": {"notes": ["Through its 9 Br, Tl shares faces with 2 Tl, 1 Zn and 2 In, edges with 2 Tl, 3 Zn and 2 In, and corners with 4 Tl and 5 In. Through its 4 Br, Zn shares a face with 1 Tl, edges with 3 Tl and 3 In, and corners with 2 In. Through its 8 Br, In shares faces with 2 Tl, edges with 2 Tl, 3 Zn and 4 In, and corners with 5 Tl, 2 Zn and 2 In.", "The formation energy is relative to hcp Tl, hcp Zn, fcc In and solid Br₂.", "No moments survive from a start with parallel spins.", "The band gap is indirect, from the zone-boundary point k = (0, 0.5, 0.5) to a point near k = (0.49, 0.33, 0). The least direct gap lies at a point near k = (0.49, 0.29, 0). Here k is in the reciprocal axes of the conventional cell."], "on_the_method": {"known_error": "On compounds with a large volume per atom in our tests, it missed measured formation enthalpies by 0.06 eV per atom and volumes by 1.7% on average. Its competing phases and elements may have used any of our builds. Put on one zero, their energies agreed within 0.13 meV per atom in nine of ten, but about one magnetic run in fifty ended in another state."}}, "run_times": {"relaxation_and_ground_state": ["The learned potential PET-MAD, first guess at the structure, which DFT may not use (14 atoms): 8 s on 4 vCPUs (AMD EPYC).", "Our DFT code, r²SCAN+rVV10 single point, 2 runs (14 atoms): 8 s (18 k-points) and 16 s (24 k-points, spin-polarised) on 4 vCPUs (Intel Xeon).", "Our DFT code, r²SCAN+rVV10 relaxation, 2 runs (14 atoms): 14 s (90 k-points, 2 steps) and 15 s (24 k-points, 8 steps) on 16 vCPUs (Intel Xeon).", "Our DFT code, r²SCAN+rVV10 single point with band energies, 3 runs (14 atoms, 24 k-points): from 9 s (bands at 38 k-points) to 15 s (bands at 77 k-points) on 16 vCPUs (Intel Xeon), summing to 34 s.", "Our DFT code, r²SCAN+rVV10+SOC single point with band energies, 2 runs (14 atoms, 18 k-points): 12 s (bands at 15 k-points) and 24 s (with a search for the band edges over many further k-points) on 16 vCPUs (Intel Xeon).", "Together these used 29 vCPU-minutes."]}}